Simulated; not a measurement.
{"material": "amorphous SiO₂/largely crystalline HfO₂ with an oxide layer of 75% B and 25% Li", "family": "dipole layers between amorphous silica and largely crystalline hafnia", "design": {"dopant": "Li", "codopant": "B", "share": 75}, "added_cations_1e14_per_cm2": {"B": 5.44, "Li": 1.81}, "method": "Learned potentials made this structure. NEP89 quenched the two films, and PET-MAD relaxed them, and then, with every mass set to 25 u, melted the middle of the stack at 5000 K, held it at 3200 K for 4.5 ps, cooled it to 1400 K in 9 ps and then to 100 K, and relaxed it. r²SCAN at 500 eV (PAW, Γ point, dipole correction) then relaxed it for up to 12 steps, towards 0.12 eV/Å. Atoms tagged 0 stayed where the potentials put them, and those tagged 2 moved as one body. The undoped stacks' and crystalline oxides' values were calculated beforehand in the DFT code, with the same PAW files. A threshold shift is the vacuum step of a blank, which is the same stack with a layer of HfO₂, less this stack's.", "check_against_measurements": "This method missed its check: for six elements, differences between mean shifts were 0.32 V off, where 0.25 was allowed and predicting no change gives 0.44. That supports a large change's direction, and not its size. The other quantities are unchecked. No measured shift was compared for B. No measured shift was compared for Li.", "limits": "There is no silicon channel, gate metal or fixed charge, and the layer was put at the interface by hand. The potentials have no explicit long-range electrostatics. PET-MAD's energies favour large dipoles more than r²SCAN's do, so it probably exaggerates differences between layers. The slab's free faces can set its gap. The melt's height is fixed by an assumed volume for each oxide, which the added thickness mostly repeats.", "note": "This is one small glass. Its step scatters from glass to glass by 0.6 to 1.2 V, depending on the layer, so only the mean of many is a prediction. A state's shares are as the DFT code divides it among the atoms, and another division would give other shares.", "zero_of_the_shifts": "The blank only adds HfO₂ to HfO₂, which should shift nothing, yet its vacuum step lies 0.26 ± 0.05 V from that of the stack with no layer, for an unknown cause. So the zero of these shifts is unsure by about that much, and those from the blank were mostly more negative than the measured ones.", "threshold_shift_of_all_cells_V": {"mean": -0.619, "standard_error": 0.096, "cells": 128, "mean_from_the_stack_with_no_layer": -0.355}, "r2SCAN": {"vacuum_step_hafnia_less_silica_eV": 0.598, "slab_gap_eV": 3.593, "highest_filled_state_shares": {"O": 0.95, "Si": 0.0, "Hf": 0.05, "B": 0.0, "Li": 0.0}, "lowest_empty_state_shares": {"O": 0.71, "Si": 0.28, "Hf": 0.0, "B": 0.0, "Li": 0.01}, "threshold_shift_V": -2.091, "largest_force_left_eV_per_angstrom": 0.1, "dopants": {"B": {"effective_coordination_number": 2.96, "oxygen_bond_angstrom": 1.376, "share_of_its_oxygens_on_Si": 0.06, "share_of_its_oxygens_on_Hf": 0.88}, "Li": {"effective_coordination_number": 2.54, "oxygen_bond_angstrom": 1.903, "share_of_its_oxygens_on_Si": 0.33, "share_of_its_oxygens_on_Hf": 0.83}}, "Si_O_Si_bridges": 46, "oxygens_on_one_Si": 3, "O_O_bonds": 0}, "HSE06_on_that_structure": {"vacuum_step_hafnia_less_silica_eV": 0.537, "slab_gap_eV": 4.543}, "structure_from_the_learned_potentials": {"cell_angstrom": [10.5, 10.5, 28.0], "elements": "O Si Si O O Si Si O O Si O O Si O O O O O Si O O O O O O O O O Si O O Si O O O Si Si O O O Si O O O Si O O Si O O Si Si Si O Si O O O O Si O O Si Si Si O Si Si O O O O Hf Hf O Hf Hf O O O Hf Hf O O O O O O O O O O Hf O O O Hf Hf Hf O O O O O O Hf O Hf O O O O O O O O O Hf Hf Hf O O O Hf O O O Hf O O Hf Hf Hf O O Hf O O Hf O O Hf O Hf B O O O O O O Li O B B B O B O Li O B", "tags": "100010111110100100110000101010101110111100001000010111000110101000100110121112112212122212122221121221112221121211222221211111121211212222111122111111111111111111", "positions_angstrom": [[10.134, 0.058, 9.77], [2.773, 7.508, 5.923], [5.548, 6.995, 6.727], [3.584, 1.217, 7.668], [2.885, 0.708, 10.283], [3.217, 6.475, 8.433], [10.364, 4.98, 10.422], [2.922, 2.65, 11.963], [6.515, 7.946, 10.256], [6.038, 9.394, 10.187], [8.195, 2.489, 9.133], [2.497, 7.604, 7.522], [2.361, 1.145, 11.784], [8.548, 8.969, 5.765], [0.393, 4.509, 6.501], [10.346, 8.988, 11.914], [6.854, 7.806, 7.239], [10.115, 5.268, 8.864], [4.066, 0.847, 9.169], [4.592, 7.267, 12.473], [9.142, 8.653, 8.335], [6.147, 5.694, 5.965], [2.276, 0.732, 5.535], [8.913, 0.657, 7.302], [1.215, 4.109, 10.578], [10.33, 0.14, 5.158], [0.739, 1.117, 11.802], [8.212, 4.478, 7.209], [10.161, 0.003, 11.407], [4.796, 1.503, 5.385], [9.068, 4.168, 10.984], [2.027, 4.667, 6.455], [3.204, 6.76, 10.028], [8.71, 0.355, 12.019], [5.146, 2.004, 9.605], [0.05, 9.358, 8.756], [5.23, 3.617, 9.355], [4.842, 9.909, 9.226], [6.071, 10.272, 11.63], [2.046, 7.746, 12.049], [6.69, 4.342, 6.666], [7.545, 0.778, 5.042], [4.416, 7.71, 5.771], [2.776, 3.269, 6.045], [7.336, 0.72, 11.327], [5.593, 3.934, 7.808], [2.401, 5.958, 5.487], [9.656, 5.201, 7.317], [9.346, 6.672, 6.706], [7.189, 2.292, 11.512], [8.824, 0.057, 5.77], [2.725, 4.024, 11.162], [0.683, 7.818, 11.2], [0.891, 8.299, 9.653], [1.202, 10.078, 5.863], [2.55, 5.073, 7.943], [4.798, 6.534, 8.087], [10.45, 6.377, 11.221], [3.841, 4.131, 9.966], [6.364, 1.635, 5.798], [6.495, 4.303, 10.155], [6.475, 1.238, 7.381], [7.79, 3.373, 10.462], [3.366, 1.736, 6.152], [7.773, 1.135, 8.364], [0.888, 9.844, 7.453], [3.289, 6.792, 11.67], [8.456, 7.984, 7.031], [6.737, 3.186, 5.554], [3.017, 5.256, 12.148], [7.352, 0.153, 9.672], [1.851, 8.677, 5.269], [6.526, 0.392, 17.631], [4.607, 2.154, 22.533], [6.701, 8.34, 14.29], [6.407, 5.717, 17.344], [8.386, 2.732, 15.64], [2.856, 1.005, 22.957], [0.948, 10.185, 14.505], [6.67, 9.84, 19.271], [2.854, 10.071, 21.429], [6.359, 10.069, 21.428], [2.457, 9.953, 19.281], [4.606, 3.406, 20.951], [9.814, 4.716, 19.292], [6.359, 8.697, 22.898], [9.857, 8.696, 22.909], [8.117, 8.658, 20.946], [5.48, 0.28, 15.864], [2.854, 6.258, 22.958], [8.993, 8.152, 14.999], [4.607, 0.682, 21.142], [9.854, 4.816, 21.434], [8.106, 5.934, 21.138], [6.357, 1.004, 22.956], [1.815, 3.771, 14.471], [8.304, 3.437, 18.809], [4.606, 7.404, 22.53], [1.132, 3.918, 18.722], [1.098, 8.658, 20.946], [8.109, 3.408, 20.949], [9.924, 10.09, 19.408], [2.652, 7.367, 17.332], [6.378, 4.351, 19.18], [1.105, 0.685, 21.14], [2.853, 4.817, 21.436], [4.605, 5.931, 21.143], [0.981, 0.768, 18.779], [4.59, 4.478, 17.238], [6.358, 3.446, 22.904], [2.84, 4.745, 19.358], [8.108, 0.685, 21.137], [1.602, 4.197, 16.725], [4.97, 7.146, 16.521], [1.105, 3.407, 20.954], [2.852, 8.697, 22.897], [6.356, 6.256, 22.956], [8.108, 2.152, 22.531], [6.356, 4.818, 21.433], [8.381, 8.526, 18.842], [4.607, 8.656, 20.946], [7.185, 7.001, 18.498], [10.132, 7.561, 18.492], [3.525, 4.08, 15.497], [7.246, 6.5, 15.552], [10.227, 2.361, 18.525], [10.195, 3.362, 15.508], [8.108, 7.404, 22.529], [3.334, 6.278, 15.227], [9.852, 3.444, 22.907], [5.348, 6.783, 14.327], [4.366, 3.294, 18.867], [1.103, 7.405, 22.53], [2.424, 2.283, 18.659], [9.853, 6.252, 22.958], [9.856, 10.066, 21.431], [9.856, 1.001, 22.958], [1.104, 5.933, 21.142], [1.398, 8.347, 18.543], [7.316, 3.483, 14.164], [8.623, 0.804, 15.078], [9.81, 9.819, 15.69], [2.856, 3.447, 22.909], [1.105, 2.151, 22.536], [2.252, 10.459, 14.294], [2.816, 0.236, 13.024], [5.238, 1.644, 18.417], [6.649, 5.581, 13.055], [7.912, 4.339, 17.021], [3.195, 10.442, 15.306], [4.027, 2.166, 15.534], [6.787, 10.192, 14.559], [7.832, 1.897, 17.5], [3.586, 6.955, 16.434], [6.498, 4.512, 13.871], [7.718, 7.677, 14.979], [8.225, 9.612, 17.137], [0.974, 3.786, 15.519], [0.753, 9.89, 17.247], [6.407, 6.529, 11.417], [5.289, 4.661, 14.613], [4.233, 0.816, 15.56]]}, "structure_after_r2SCAN": {"cell_angstrom": [10.5, 10.5, 28.0], "elements": "O Si Si O O Si Si O O Si O O Si O O O O O Si O O O O O O O O O Si O O Si O O O Si Si O O O Si O O O Si O O Si O O Si Si Si O Si O O O O Si O O Si Si Si O Si Si O O O O Hf Hf O Hf Hf O O O Hf Hf O O O O O O O O O O Hf O O O Hf Hf Hf O O O O O O Hf O Hf O O O O O O O O O Hf Hf Hf O O O Hf O O O Hf O O Hf Hf Hf O O Hf O O Hf O O Hf O Hf B O O O O O O Li O B B B O B O Li O B", "tags": "100010111110100100110000101010101110111100001000010111000110101000100110121112112212122212122221121221112221121211222221211111121211212222111122111111111111111111", "positions_angstrom": [[10.167, 0.077, 9.757], [2.773, 7.508, 5.923], [5.548, 6.995, 6.727], [3.584, 1.217, 7.668], [2.871, 0.71, 10.21], [3.217, 6.475, 8.433], [10.381, 4.996, 10.427], [2.984, 2.657, 11.879], [6.589, 7.966, 10.143], [6.071, 9.4, 10.159], [8.205, 2.487, 9.122], [2.497, 7.604, 7.522], [2.416, 1.158, 11.726], [8.548, 8.969, 5.765], [0.393, 4.509, 6.501], [10.38, 9.012, 11.899], [6.854, 7.806, 7.239], [10.115, 5.268, 8.864], [4.087, 0.852, 9.157], [4.703, 7.283, 12.357], [9.142, 8.653, 8.335], [6.147, 5.694, 5.965], [2.276, 0.732, 5.535], [8.913, 0.657, 7.302], [1.253, 4.16, 10.568], [10.33, 0.14, 5.158], [0.794, 1.131, 11.798], [8.212, 4.478, 7.209], [10.208, 0.028, 11.396], [4.796, 1.503, 5.385], [9.107, 4.143, 10.974], [2.027, 4.667, 6.455], [3.196, 6.775, 10.012], [8.748, 0.388, 11.979], [5.153, 2.015, 9.601], [0.05, 9.358, 8.756], [5.248, 3.626, 9.358], [4.87, 9.92, 9.208], [6.108, 10.252, 11.605], [2.088, 7.751, 12.037], [6.69, 4.342, 6.666], [7.545, 0.778, 5.042], [4.416, 7.71, 5.771], [2.776, 3.269, 6.045], [7.356, 0.721, 11.314], [5.593, 3.934, 7.808], [2.401, 5.958, 5.487], [9.656, 5.201, 7.317], [9.346, 6.672, 6.706], [7.178, 2.289, 11.484], [8.824, 0.057, 5.77], [2.762, 4.058, 11.148], [0.714, 7.827, 11.205], [0.894, 8.297, 9.646], [1.202, 10.078, 5.863], [2.55, 5.073, 7.943], [4.798, 6.534, 8.087], [10.458, 6.396, 11.218], [3.867, 4.174, 9.936], [6.364, 1.635, 5.798], [6.53, 4.308, 10.128], [6.475, 1.238, 7.381], [7.813, 3.374, 10.458], [3.366, 1.736, 6.152], [7.773, 1.135, 8.364], [0.888, 9.844, 7.453], [3.346, 6.815, 11.656], [8.456, 7.984, 7.031], [6.737, 3.186, 5.554], [3.091, 5.279, 12.131], [7.374, 0.151, 9.654], [1.851, 8.677, 5.269], [6.797, 0.368, 17.448], [4.906, 2.105, 22.332], [6.942, 8.329, 14.106], [6.684, 5.675, 17.172], [8.65, 2.73, 15.464], [3.155, 0.956, 22.756], [1.189, 10.15, 14.371], [6.956, 9.82, 19.076], [3.153, 10.022, 21.229], [6.659, 10.02, 21.227], [2.745, 9.92, 19.077], [4.906, 3.358, 20.75], [10.109, 4.68, 19.088], [6.658, 8.648, 22.697], [10.156, 8.647, 22.708], [8.417, 8.61, 20.746], [5.765, 0.279, 15.651], [3.154, 6.209, 22.758], [9.24, 8.134, 14.806], [4.906, 0.633, 20.942], [10.154, 4.767, 21.233], [8.406, 5.885, 20.938], [6.657, 0.956, 22.755], [2.076, 3.732, 14.278], [8.613, 3.404, 18.624], [4.906, 7.355, 22.329], [1.425, 3.878, 18.538], [1.398, 8.609, 20.746], [8.408, 3.36, 20.749], [10.232, 10.021, 19.206], [2.909, 7.329, 17.193], [6.663, 4.315, 18.975], [1.405, 0.636, 20.94], [3.153, 4.768, 21.236], [4.905, 5.882, 20.943], [1.286, 0.738, 18.586], [4.858, 4.444, 17.037], [6.658, 3.397, 22.704], [3.129, 4.708, 19.154], [8.408, 0.636, 20.937], [1.881, 4.141, 16.533], [5.222, 7.122, 16.362], [1.405, 3.358, 20.753], [3.152, 8.648, 22.697], [6.656, 6.207, 22.756], [8.408, 2.103, 22.331], [6.656, 4.769, 21.232], [8.656, 8.494, 18.657], [4.907, 8.608, 20.746], [7.453, 6.97, 18.306], [10.384, 7.521, 18.262], [3.789, 4.054, 15.318], [7.487, 6.481, 15.355], [10.509, 2.323, 18.332], [10.466, 3.315, 15.327], [8.408, 7.355, 22.328], [3.576, 6.275, 15.068], [10.152, 3.395, 22.707], [5.571, 6.791, 14.2], [4.657, 3.263, 18.682], [1.402, 7.356, 22.33], [2.722, 2.251, 18.458], [10.153, 6.204, 22.758], [10.156, 10.017, 21.231], [10.156, 0.952, 22.758], [1.404, 5.884, 20.942], [1.64, 8.32, 18.398], [7.599, 3.54, 13.993], [8.895, 0.792, 14.901], [10.051, 9.788, 15.546], [3.156, 3.398, 22.708], [1.405, 2.102, 22.335], [2.485, 10.434, 14.176], [2.991, 0.23, 12.885], [5.496, 1.609, 18.196], [6.876, 5.616, 12.87], [8.203, 4.318, 16.83], [3.46, 10.426, 15.149], [4.299, 2.146, 15.307], [7.118, 10.163, 14.458], [8.108, 1.871, 17.31], [3.831, 6.932, 16.29], [6.756, 4.548, 13.695], [7.969, 7.654, 14.781], [8.478, 9.578, 16.94], [1.245, 3.742, 15.334], [1.021, 9.863, 17.062], [6.485, 6.576, 11.315], [5.53, 4.665, 14.409], [4.512, 0.8, 15.367]]}, "run_times": ["melt and quench of 2 cells with the learned potential PET-MAD, 64 runs (162 atoms): 2,270 to 5,914 s each on 4 vCPUs (AMD EPYC, Intel Xeon).", "r²SCAN relaxation, 128 runs (162 atoms): 100 to 643 s each on 16 vCPUs (AMD EPYC, Intel Xeon).", "HSE06 single point, 4 runs (162 atoms): 391 to 588 s each on 16 vCPUs (AMD EPYC)."]}